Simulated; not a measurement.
{"formula": "NiAlW2O8", "space_group": "P1", "property": "magnetic ground state among collinear orders", "method": {"name": "r²SCAN+U (U = 2.4 eV on Ni and 3 eV on W)", "program": "dft", "known_error": "On oxides and halides with a U in our tests, it told rightly whether a magnet has a net moment or is an antiferromagnet in 158 of 184, missed measured ordered moments by 0.3 μB on average, and gave an order to 10 of 11 that really have none. Its competing phases and elements may have used one too. Put on one zero, their energies agreed within 0.13 meV per atom in nine of ten, but about one magnetic run in fifty ended in another state."}, "notes": ["The moments are spins alone, and a site's is that within a sphere whose radius is about 0.4 of its atom's shortest bond. That holds only a third to three quarters of a 4d or 5d ion's spin.", "A label such as Ni1 counts that element's sites, in the structure's order.", "The values with spin–orbit coupling rest on a further run, with no atom moved and the spins started along c. All the others leave it out.", "The gap in r²SCAN+U may be too narrow, but a U on Mo or W can also open a gap in a crystal that is really a metal.", "The magnetic orders were compared without spin–orbit coupling, which is strong on W, and can change which is lowest."], "caution": "Some of these results are doubtful; see the notes after them.", "structure": {"cell": {"a": 4.973, "b": 5.528, "c": 9.017, "alpha": 90.27, "beta": 90.61, "gamma": 90.8}, "sites": [["Ni", "1a", 0, 0, 0], ["Ni", "1a", 0.4987, 0.2886, 0.5006], ["Al", "1a", 0.001, 0.9857, 0.5008], ["Al", "1a", 0.4979, 0.3006, 0.0016], ["W", "1a", 0.0055, 0.4792, 0.7511], ["W", "1a", 0.5061, 0.8215, 0.7479], ["W", "1a", 0.5122, 0.8234, 0.2457], ["W", "1a", 0.9971, 0.4794, 0.2527], ["O", "1a", 0.14, 0.2571, 0.3775], ["O", "1a", 0.1542, 0.7675, 0.3598], ["O", "1a", 0.1593, 0.7628, 0.8564], ["O", "1a", 0.1753, 0.2831, 0.8839], ["O", "1a", 0.3181, 0.0172, 0.6082], ["O", "1a", 0.319, 0.5319, 0.6371], ["O", "1a", 0.3287, 0.5303, 0.1355], ["O", "1a", 0.3502, 0.0456, 0.1134], ["O", "1a", 0.6383, 0.0402, 0.881], ["O", "1a", 0.6739, 0.5231, 0.8617], ["O", "1a", 0.6765, 0.0114, 0.3879], ["O", "1a", 0.6838, 0.5276, 0.3601], ["O", "1a", 0.824, 0.2871, 0.1126], ["O", "1a", 0.8262, 0.7621, 0.1309], ["O", "1a", 0.8306, 0.7609, 0.6277], ["O", "1a", 0.8577, 0.258, 0.6189]], "relaxed_in": "r²SCAN+U (U = 2.4 eV on Ni and 3 eV on W)", "starting_structure": "a calculated one from the Materials Project"}, "values": {"magnetic_order": "antiferromagnetic", "kind_of_order_is_decided_in_this_method": true, "net_moment_μB_per_formula_unit": 0.0, "site_moments_μB": {"Ni1": [1.65, -1.65], "Ni2": [1.66, -1.66], "W2": [0.37, -0.37], "W3": [0.38, -0.38], "O9": [0.05, -0.05]}, "with_spin_orbit": {"sizes_of_spin_moments_μB": {"Ni": 1.65, "W": {"from": 0.0, "to": 0.38}}}, "without_it_on_the_same_k_points": {"sizes_of_spin_moments_μB": {"Ni": 1.66, "W": {"from": 0.0, "to": 0.38}}}, "list_of_orders": [{"order": "the ground state's order (spins opposed in all of the Ni2–W2 pairs at 3.43 Å, none of the Ni2–W3 pairs at 3.44 Å, all of the Ni1–W2 pairs at 3.46 Å and none of the Ni2–W2 pairs at 3.69 Å)", "energy_meV_per_magnetic_atom": -35}, {"order": "spins opposed in all of the Ni2–W2 pairs at 3.43 Å, none of the Ni2–W3 pairs at 3.44 Å, none of the Ni1–W2 pairs at 3.46 Å and all of the Ni2–W2 pairs at 3.69 Å", "energy_meV_per_magnetic_atom": -33}, {"order": "spins opposed in all of the Ni2–W2 pairs at 3.43 Å, all of the Ni2–W3 pairs at 3.44 Å, all of the Ni1–W2 pairs at 3.46 Å and all of the Ni2–W2 pairs at 3.69 Å", "energy_meV_per_magnetic_atom": -33}, {"order": "parallel spins", "energy_meV_per_magnetic_atom": 0}]}, "ground_state": {"method": "r²SCAN+U", "program": "dft", "energy_above_hull_meV_per_atom": 48}, "notes_on_the_results": {"notes": ["By their coarse meshes of k-points, the list's energies can be several meV off.", "Spins are opposed in all of the Ni2–W2 pairs at 3.42 Å and in all of the Ni1–W3 pairs at 3.44 Å.", "This is the lowest state found from 33 collinear starts. The list's distances and energies, per magnetic atom, are from rougher runs with fewer k-points, on the structure relaxed from parallel spins. With the two compared states relaxed and with the full k-points, this state lies 38 meV per magnetic atom below parallel spins. The list leaves out further states, from −30 up. The atoms that count as magnetic here are all of the Ni and half of the W.", "The electrons with a U may settle in several states, and this is the lowest that a search found in this cell.", "The ground state's band edges weren't searched for again with spin–orbit coupling, so its gap with that may be too wide."]}}